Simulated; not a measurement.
{"formula": "Fe2V3Sb(PO4)6", "space_group": "P1", "property": "effective masses", "method": {"name": "r²SCAN+U without spin–orbit coupling or phonons, as the bare bands' conductivity masses, averaged over each edge's carriers at 300 K", "program": "The DFT code and BoltzTraP2 26.3.1"}, "notes": ["A carrier's mass is the harmonic mean over directions.", "The distance to the next band is the least at one k-point, among the states within 0.1 eV of the edge.", "A density-of-states mass is that of one band with both spins which would hold as many carriers.", "The moments are held in their order, which a real crystal may have lost at 300 K. Another order, even of nearly the same energy, can halve or double a heavy mass.", "Values are capped at 50 mₑ. A heavier mass is only rough, and the interpolation's noise can make it far too light.", "These masses can depend strongly on the U, and with the same U two codes differed by a quarter in one of our tests. Real carriers in such a crystal may hop as small polarons, which are left out.", "Coordinates of k are in the reciprocal axes of the conventional cell.", "The remaining notes are on the crystal's structure and ground state.", "In our tests on oxides, the gap in r²SCAN with a U missed measured ones by 0.5 eV on average, and was about as often too wide as too narrow.", "r²SCAN+U can choose the wrong magnetic order, or give one to a crystal that really has none.", "With a U, an order of the d orbitals can distort a crystal far more than it really does."], "caution": "Some of these results are doubtful; see the notes after them.", "values": {"electron_mass_mₑ": 29, "electron_masses_by_direction_mₑ": {"at 4° from b": 11, "at 18° from the normal to the ab plane": "over 50", "at 18° from a": "over 50"}, "electron_density_of_states_mass_mₑ": 8.8, "effective_density_of_conduction_states_at_300_K_per_cm3": 6.6e+20, "conduction_bottom_at": "zone-boundary point k = (0.5, −0.5, 0)", "distance_to_the_next_conduction_band_of_its_spin_eV": 0.12, "distance_to_the_conduction_bottom_of_the_other_spin_eV": 0.12, "hole_mass_mₑ": "over 50", "hole_masses_by_direction_mₑ": {"at 11° from b": 24, "at 20° from the normal to the bc plane": "over 50", "at 20° from [10−1]": "over 50"}, "hole_density_of_states_mass_mₑ": 12, "effective_density_of_valence_states_at_300_K_per_cm3": 9.8e+20, "valence_top_at": "zone-boundary point k = (0.5, −0.5, 0)", "distance_to_the_next_valence_band_of_its_spin_eV": 0.13, "distance_to_the_valence_top_of_the_other_spin_eV": 0.08}, "structure": {"cell": {"a": 8.454, "b": 8.574, "c": 8.583, "alpha": 119.86, "beta": 119.5, "gamma": 90.09}, "sites": [["Fe", "1a", 0, 0, 0], ["Fe", "1a", 0.4958, 0.5071, 0.0103], ["V", "1a", 0.1444, 0.8586, 0.7174], ["V", "1a", 0.3573, 0.6413, 0.2842], ["V", "1a", 0.8583, 0.1419, 0.281], ["Sb", "1a", 0.6437, 0.3573, 0.7144], ["P", "1a", 0.047, 0.5431, 0.7881], ["P", "1a", 0.2481, 0.0388, 0.4968], ["P", "1a", 0.4549, 0.2468, 0.2043], ["P", "1a", 0.5461, 0.7521, 0.7893], ["P", "1a", 0.7555, 0.9563, 0.5003], ["P", "1a", 0.9592, 0.4594, 0.2095], ["O", "1a", 0.0599, 0.739, 0.8265], ["O", "1a", 0.0922, 0.0639, 0.3249], ["O", "1a", 0.1094, 0.4955, 0.1735], ["O", "1a", 0.1942, 0.0109, 0.6267], ["O", "1a", 0.2405, 0.555, 0.9643], ["O", "1a", 0.2568, 0.0919, 0.0368], ["O", "1a", 0.317, 0.8878, 0.3842], ["O", "1a", 0.3896, 0.811, 0.8192], ["O", "1a", 0.4153, 0.2413, 0.6797], ["O", "1a", 0.4469, 0.4138, 0.1811], ["O", "1a", 0.4944, 0.3113, 0.4289], ["O", "1a", 0.5051, 0.6824, 0.5707], ["O", "1a", 0.5609, 0.5842, 0.8242], ["O", "1a", 0.5895, 0.7656, 0.3239], ["O", "1a", 0.6103, 0.1782, 0.1812], ["O", "1a", 0.6906, 0.1168, 0.6251], ["O", "1a", 0.7457, 0.9066, 0.9669], ["O", "1a", 0.7544, 0.4394, 0.0223], ["O", "1a", 0.8175, 0.0027, 0.3881], ["O", "1a", 0.8876, 0.5099, 0.8225], ["O", "1a", 0.913, 0.9421, 0.6812], ["O", "1a", 0.9376, 0.2627, 0.1703], ["O", "1a", 0.9885, 0.617, 0.4178], ["O", "1a", 0.9965, 0.3867, 0.5687]], "relaxed_in": "r²SCAN+U (U = 2.5 eV on Fe and 1 eV on V)", "starting_structure": "a calculated one from the Materials Project"}, "ground_state": {"method": "r²SCAN+U", "program": "dft", "energy_above_hull_meV_per_atom": 31, "magnetic_order": "ferrimagnetic", "kind_of_order_is_decided_in_this_method": false}, "notes_on_the_results": {"notes": ["Electrons, whose edge lies at the zone-boundary point k = (0.5, −0.5, 0): 10.8 mₑ at 4° from b, 120 at 18° from the normal to the ab plane and 250 at 18° from a, with a harmonic mean of 28.7. Their density-of-states mass, that of one band with both spins which would hold as many carriers as all their valleys do, is 8.84 mₑ. At the edge's own wavevector, the next band of its spin lies 0.20 eV higher. Among the states within 0.1 eV of the edge, that vertical distance falls to about 0.12 eV. The other spin's edge lies about 0.12 eV higher.", "Holes, whose edge lies at the zone-boundary point k = (0.5, −0.5, 0): 24.2 mₑ at 11° from b, 91 at 20° from the normal to the bc plane and 260 at 20° from [10−1], with a harmonic mean of 53. Their density-of-states mass, that of one band with both spins which would hold as many carriers as all their valleys do, is 11.5 mₑ. At the edge's own wavevector, the next band of its spin lies 0.17 eV lower. Among the states within 0.1 eV of the edge, that vertical distance falls to about 0.13 eV. The other spin's edge lies about 0.08 eV lower.", "The gap of these bands, 1.59 eV, is well under HSE06's, 3.04, but HSE06 can overstate the gaps of such compounds, so either may be the nearer.", "The remaining notes are on the crystal's structure and ground state.", "The crystal's relaxation began in space group R3 with 36 atoms in the primitive cell, and didn't keep that symmetry.", "The magnetic order is undecided, since the lowest states are too close to rank with confidence."], "on_the_method": {"known_error": "We have no test on magnets or on bands as narrow as its electrons' and holes', whose masses depend strongly on the functional and the U, and whose real carriers often hop as small polarons."}}, "run_times": {"this_property": ["r²SCAN+U single point with band energies, 4 runs (36 atoms, 144 k-points, spin-polarised): from 2.4 min (bands at 63 k-points) to 7.6 min (bands at 320 k-points) on 16 vCPUs, summing to 24 min.", "BoltzTraP2, band interpolation and Boltzmann transport (36 atoms, 11 bands, 175 irreducible k-points): 4 s on 4 vCPUs (AMD EPYC).", "Together these used 6.4 vCPU-hours."]}}